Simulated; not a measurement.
{"formula": "NaCa3RuO6", "space_group": "R-3c", "property": "magnetic ordering temperature, exchange couplings and magnons", "method": {"name": "r²SCAN linear response, with a classical Monte Carlo", "program": "The DFT code and UppASD 6.0.2", "known_error": "On insulators it came within a fifth of the measured ordering temperature for 10 of 16 in our first test, but within a quarter for only 3 of 11 in a second, where it gave 0.5 to 5 times the measured one."}, "notes": ["The spins are turned slightly, with all the electrons free to relax, and the energy is mapped on E = −Σ J e·e over pairs of unit vectors, so a positive J favours parallel spins.", "The magnons are from linear spin-wave theory without anisotropy.", "The response is on a k-mesh of 80 points, with 232 empty bands and a smearing of 0.05 eV.", "Moments on 4d and 5d elements, here Ru, often shrink when they're turned far, which this model leaves out. Of the insulators on which we first tested this response against measurement, only one had such spins.", "The Curie–Weiss temperature is much rougher than an ordering temperature, and can have the wrong sign where couplings compete.", "A coupling's neighbours are the number of such pairs that an atom of its first site has, on average.", "With the same couplings, quantum spins S would have mean-field and Curie–Weiss temperatures (S + 1)/S times as large as these classical ones.", "The remaining notes are on the crystal's structure and ground state.", "r²SCAN can choose the wrong magnetic order, or give one to a crystal that really has none."], "caution": "Some of these results are doubtful; see the notes after them.", "structure": {"cell": {"a": 9.209, "c": 11.133}, "sites": [["Na", "6a", 0, 0, 0.25], ["Ca", "18e", 0.3557, 0, 0.25], ["Ru", "6b", 0, 0, 0], ["O", "36f", 0.0309, 0.1886, 0.3999]], "relaxed_in": "r²SCAN", "starting_structure": "a calculated one from the Materials Project"}, "values": {"neel_temperature_K": 79, "mean_field_temperature_K": 104, "curie_weiss_temperature_K": -114, "model_keeps_the_order": true, "magnon_bandwidth_meV": 19, "fastest_magnon_speed_km_per_s": 9.6, "mean_spins_with_what_they_induce_μB": {"Ru": 2.93}, "chief_couplings": [{"pair": "Ru–Ru", "distance_Å": 5.57, "neighbours": 2, "spins": "opposed", "J_meV": -4.02}, {"pair": "Ru–Ru", "distance_Å": 5.63, "neighbours": 6, "spins": "opposed", "J_meV": -3.36}, {"pair": "Ru–Ru", "distance_Å": 6.48, "neighbours": 6, "spins": "parallel", "J_meV": -0.2}]}, "ground_state": {"method": "r²SCAN", "program": "dft", "energy_above_hull_meV_per_atom": 0, "magnetic_order": "antiferromagnetic"}, "notes_on_the_results": {"notes": ["In this calculation it is an insulator. The moment on O (0.11 μB) counts as induced, and not as a spin.", "All of one atom's couplings add up to: Ru +27.0 meV. In such a sum each counts as positive where it favours this order. The model fades them out between 7 and 14 Å, and each sum is of the faded ones, though the chief couplings are given whole. In the model, parallel spins lie 28 meV per spin above this order, with the structure held.", "In the model this order is stable against every small turn, so no spiral, canting or other order lies lower.", "In our tests this response put near neighbours' couplings up to about 4 meV too far in favour of the order that it started from. With couplings as weak as these, that can decide whether the order is stable, and raise its temperature and its magnons' energies and speeds.", "The remaining notes are on the crystal's structure and ground state.", "Without a U, the gap in r²SCAN of a compound with moments on an open d shell can be several times too narrow.", "The ground state leaves out spin–orbit coupling, which is strong on Ru, and can change or remove the moments, and with them the order and any gap."]}, "run_times": {"this_property": ["r²SCAN single point (22 atoms, 54 k-points, spin-polarised, light settings): 14 s on 4 vCPUs (AMD EPYC).", "r²SCAN single point with exchange couplings (22 atoms, 80 k-points, spin-polarised): 2.1 min on 16 vCPUs (AMD EPYC).", "UppASD, classical Heisenberg Monte Carlo temperature scan with the model's ground state and spin waves (2 spins and 64 couplings per cell, supercells of some thousands of spins): 17 s on 16 vCPUs (AMD EPYC).", "Together these used 39 vCPU-minutes."]}}